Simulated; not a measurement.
{"formula": "Li6HgSn", "space_group": "R-3m", "property": "optical response and colour of a metal", "method": {"name": "r²SCAN", "program": "dft", "known_error": "In our tests on 21 metals, its reflectance near 633 nm missed the measured one by 4 percentage points in the median, but by 19 to 28 in copper, TiN and AuAl₂, and in an earlier test by 38 in VN."}, "notes": ["The spectrum is that of independent particles, without local fields or spin–orbit coupling. The free electrons' damping isn't calculated, but taken as 0.1 eV. The transitions between bands are smeared by 0.1 eV, and their lifetimes, which would smooth peaks and dips, are left out.", "A reflectance is a flat surface's at normal incidence, and the colour is that of its mirror reflection in daylight. They and ε are means over polarisations. The film is free-standing and has that mean ε, and the sunlight is AM1.5G. The sphere is far smaller than the wavelength, and a value for a range is a mean over photon energy. The dip is the lowest clear local minimum from 390 to 750 nm, and its place is only rough.", "The lowest plasmon is taken as the first energy at which ε₁ rises through zero with an ε₂ under 2, or under 5 if that zero is sharp. The strongest peak of energy loss can lie far higher."], "structure": {"cell": {"a": 4.637, "c": 22.617}, "sites": [["Li", "6c", 0, 0, 0.1243], ["Li", "6c", 0, 0, 0.2419], ["Li", "6c", 0, 0, 0.3736], ["Hg", "3a", 0, 0, 0], ["Sn", "3b", 0, 0, 0.5]], "relaxed_in": "r²SCAN", "starting_structure": "a calculated one from the Alexandria database"}, "values": {"unscreened_plasma_energy_of_free_electrons_eV": 5.01, "least_unscreened_plasma_energy_over_polarisations_eV": 4.34, "polarisation_of_plasmon_and_onset": "across c", "lowest_plasmon_eV": 2.67, "interband_onset_eV": null, "width_of_clear_window_above_plasmon_eV": 0.0, "reflectance_percent": {"450 nm": 22, "550 nm": 64, "633 nm": 70, "650 nm": 71}, "permittivity_at_633_nm": {"ε1": -8.8, "ε2": 7.1}, "dip_in_reflectance": {"wavelength_nm": 440, "reflectance_percent": 21}, "interband_ε2": {"0.5 eV": 69, "0.75 eV": 30, "1 eV": 13, "1.25 eV": 12, "1.5 eV": 14, "2 eV": 6.5, "3 eV": 4.5, "5 eV": 3.1}, "plasmonic_quality_−ε1/ε2_at_633_nm": 1.2, "colour_CIELAB": {"L*": 83, "a*": -7, "b*": 40, "C*": 41}, "sunlight_absorbed_by_an_opaque_piece_percent": 33, "daylight_through_a_10_nm_film_percent": 56, "width_of_hyperbolic_range_eV": 0.0, "absorption_of_a_small_sphere_in_water_um2_per_um3": {"400 to 700 nm": 36, "700 to 1350 nm": 5.5}, "mean_interband_ε2_from_800_to_2500_nm": 24}, "ground_state": {"method": "r²SCAN", "program": "dft", "energy_above_hull_meV_per_atom": 11, "magnetic_order": "none"}, "notes_on_the_results": {"notes": ["The free electrons' plasma energy is 5.01 eV (5.3 across c and 4.3 along c). The plasmon is given for light polarised across c, where the crystal conducts best. With the transitions between bands, the lowest plasmon lies at 2.67 eV, where that polarisation's ε₁ rises through zero and ε₂, with the free electrons' part, is 2.6. With such a loss a zero counts only if its width is under a fifth of its energy, and this one's width is 0.45 eV. By axis, the lowest plasmons are: 2.67 eV across c and none under 8 eV along c.", "Up to 8 eV, the mean ε₂ of the transitions between bands has a local peak of 14 at 3.4 eV. For light polarised across c, the ε₂ of the transitions between bands is already over 1 at 0.3 eV, the lowest energy that is looked at, so no onset is given. It is over 1 at the plasmon, so no clear window, in which it would stay under 1, opens there.", "At 633 nm, depending on the polarisation, it reflects 69% across c and 71% along c, a contrast of 2 points.", "Between 0.5 and 5 eV, a small sphere of it in water absorbs with its most prominent peak at 2.48 eV, where its cross-section for each volume is 70 μm² per μm³ and ε is −2.1 + 2.9i for the polarisation that absorbs most. By 5 eV that cross-section has risen further, to 135. The sphere's plasmon needs ε₁ near −3.5 and a small ε₂.", "From 2.67 eV to 3.46 eV, ε₁ is negative for one polarisation and positive for another. But to count as hyperbolic it has to be larger in size than ε₂ in both, and no such range is 0.05 eV wide. Within that stretch it comes nearest at 3.34 eV, where ε is 5.3 + 15i across c and −2.9 + 8.5i along c."]}, "run_times": {"this_property": ["r²SCAN single point with independent-particle optics (8 atoms, 500 k-points, 69 bands, k·p interpolation between the k-points): 73 s on 4 vCPUs (Intel Xeon)."]}}